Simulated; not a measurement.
{"material": "P4/mmm FePt(001) on Fm-3m Co₂MnSi(110)", "family": "joints between two conductors", "design": {"substrate": "Co2MnSi", "film": "FePt", "fit": 1}, "method": "One abrupt interface between two stoichiometric slabs in vacuum, at 0 K, with the film strained to the substrate. Indices are on the axes of each space group's standard setting. Each crystal was relaxed beforehand in r²SCAN+rVV10 in VASP. The learned potential PET-MAD ranked its faces and endings, and with D3 chose the arrangement, and but for magnetic metals and some other magnets set the film's thinning and inner displacements and each slab's far face, which DFT holds as they are. r²SCAN+rVV10 in our DFT code (PAW, 480 eV, dipole correction) relaxed up to 6 Å on each side of the interface, and the same atoms of each slab alone, for up to three pairs of endings. The values are those of the pair with the highest work of separation less the cost of its two cuts, which is the potential's less what the bare slabs gain in DFT.", "check_against_measurements": {"summary": "The works were compared with published values for 30 pairs. The 6 pairs of solid elements, whose values rest on estimated surface energies, were 0.27 J/m² off (root mean square), but the 24 of a metal on a carbide, nitride or boride, mostly measured as liquid drops and then raised by 28% (the median by which the solid metals' calculated surface energies exceed their liquids' measured surface tensions), were 1.3 J/m² too high on average, and their differences hardly beat predicting none (1.15 against 1.26 J/m²). The work functions of 41 faces, nearly all of elements, were 0.31 eV off, and 0.11 eV too low on average. Works between other compounds, and the distance, are unchecked. About a fifth of the library was added after this comparison: most of its magnets, ordered alloys and semimetals, every crystal of over 24 atoms, and those with Pr, Nd or a noble gas.", "properties": {"work of separation": {"bar": "missed, with an error in a change of 1.18 J/m², against a bar of 0.45 and 1.44 for predicting no change", "least_change_taken_as_resolved": "1.45 J/m²"}, "contact potential": {"bar": "missed, with an error in a change of 0.41 eV, against a bar of 0.30 and 0.82 for predicting no change", "least_change_taken_as_resolved": "0.45 eV"}}}, "warnings": ["Nothing tests how far the two crystals would react in time, or whether this interface could be grown. Other faces, endings or oxygen contents can give very different values."], "substrate": {"formula": "Co2MnSi", "space_group": "Fm-3m", "lattice_lengths_A": [5.573, 5.573, 5.573], "face": "(110)", "cells_in_the_ending": 1, "outer_planes_before_relaxing": "Co₂MnSi, Co₂MnSi at 2.0 Å", "on_the_relaxed_bare_face": "each element's outermost atom lies at a depth of 0.0 Å for Mn, 0.1 Å for Co and 0.2 Å for Si", "bare_work_function_eV": 4.79}, "film": {"formula": "FePt", "space_group": "P4/mmm", "lattice_lengths_A": [2.727, 2.727, 3.709], "face": "(001)", "cells_in_the_ending": 1, "outer_planes_before_relaxing": "Fe, Pt at 1.9 Å", "on_the_relaxed_bare_face": "each element's outermost atom lies at a depth of 0.0 Å for Fe and 1.8 Å for Pt", "note": "The lattice lengths are the unstrained crystal's, and the bare levels the strained film's.", "bare_work_function_eV": 4.57}, "fit": "6 cells of FePt(001) on 2 of Co₂MnSi(110), with [100] along [001], in 43.9 Å² and 96 atoms; the film is strained by +2.2% and −3.7% in the plane and +0.8% along its normal", "values": {"work_of_separation_J_per_m2": 4.4, "shortest_distance_across_A": 2.37, "contact_potential_eV": -0.22}, "standard_errors": {}, "definitions": {"work_of_separation_J_per_m2": "The energy to part the interface into two relaxed slabs, with the film still strained.", "shortest_distance_across_A": "The shortest distance between an atom of the substrate and one of the film.", "contact_potential_eV": "The film's work function less the substrate's, on the bare faces that join."}, "search": ["the learned potential PET-MAD, with D3's dispersion, relaxed 32 placings of 2 pairs of endings, and has a work of separation of 5.83 J/m² for this one", "Co₂MnSi ends, before relaxing and in one cell of its face, in Co₂MnSi, Co₂MnSi at 2.0 Å", "FePt ends, before relaxing and in one cell of its face, in Fe, Pt at 1.9 Å", "the potential has no spin, and was given Ni in place of Co and Cr in place of Fe", "in the search, ferromagnetic Co₂MnSi kept its bulk's structure throughout", "in the search, ferromagnetic FePt kept its bulk's structure throughout"], "other_endings": [], "bonding": "shortest distance across 2.37 Å (Fe–Si, the film's atom first); contacts within 1.17 times their covalent radii and 0.7 Å of both atoms' shortest: Fe–Si 6.8 per nm² at 2.37–2.76 Å, Fe–Co 27.3 per nm² at 2.39–2.74 Å, Fe–Mn 9.1 per nm² at 2.41–2.88 Å", "structure": {"cell_A": [[0.0, 5.573, 0.0], [-7.881, 0.0, 0.0], [0.0, 0.0, 38.4]], "symbols": "Co Co Mn Si Co Co Mn Si Co Co Mn Si Co Co Mn Si Co Co Mn Si Co Co Mn Si Co Co Mn Si Co Co Mn Si Co Co Mn Si Co Co Mn Si Co Co Mn Si Co Co Mn Si Pt Fe Pt Fe Pt Fe Pt Fe Pt Fe Pt Fe Pt Fe Pt Fe Pt Fe Pt Fe Pt Fe Pt Fe Pt Fe Pt Fe Pt Fe Pt Fe Pt Fe Pt Fe Pt Fe Pt Fe Pt Fe Pt Fe Pt Fe Pt Fe", "substrate_atoms": 48, "positions_from_the_learned_potential_A": [[-3.94, 4.18, 6.73], [-3.94, 1.39, 6.73], [-1.97, 2.79, 6.73], [-1.97, 0.0, 6.73], [-1.97, 1.39, 8.7], [-1.97, 4.18, 8.7], [-3.94, 0.0, 8.7], [-3.94, 2.79, 8.7], [-3.94, 4.18, 10.67], [-3.94, 1.39, 10.67], [-1.97, 2.79, 10.67], [-1.97, 0.0, 10.67], [-1.97, 1.39, 12.64], [-1.97, 4.18, 12.64], [-3.94, 0.0, 12.64], [-3.94, 2.79, 12.64], [-3.94, 4.18, 14.61], [-3.94, 1.39, 14.61], [-1.97, 2.79, 14.61], [-1.97, 0.0, 14.61], [-1.97, 1.39, 16.58], [-1.97, 4.18, 16.58], [-3.94, 0.0, 16.58], [-3.94, 2.79, 16.58], [0.0, 4.18, 6.73], [0.0, 1.39, 6.73], [-5.91, 2.79, 6.73], [-5.91, 0.0, 6.73], [-5.91, 1.39, 8.7], [-5.91, 4.18, 8.7], [0.0, 0.0, 8.7], [0.0, 2.79, 8.7], [0.0, 4.18, 10.67], [0.0, 1.39, 10.67], [-5.91, 2.79, 10.67], [-5.91, 0.0, 10.67], [-5.91, 1.39, 12.64], [-5.91, 4.18, 12.64], [0.0, 0.0, 12.64], [0.0, 2.79, 12.64], [0.0, 4.18, 14.61], [0.0, 1.39, 14.61], [-5.91, 2.79, 14.61], [-5.91, 0.0, 14.61], [-5.91, 1.39, 16.58], [-5.91, 4.18, 16.58], [0.0, 0.0, 16.58], [0.0, 2.79, 16.58], [-7.21, 3.78, 31.67], [-0.65, 2.38, 29.8], [-7.21, 3.78, 27.93], [-0.65, 2.38, 26.06], [-7.21, 3.78, 24.19], [-0.65, 2.38, 22.32], [-7.21, 3.78, 20.45], [-0.65, 2.38, 18.58], [-4.59, 3.78, 31.67], [-5.9, 2.38, 29.8], [-4.59, 3.78, 27.93], [-5.9, 2.38, 26.06], [-4.59, 3.78, 24.19], [-5.9, 2.38, 22.32], [-4.59, 3.78, 20.45], [-5.9, 2.38, 18.58], [-1.96, 3.78, 31.67], [-3.27, 2.38, 29.8], [-1.96, 3.78, 27.93], [-3.27, 2.38, 26.06], [-1.96, 3.78, 24.19], [-3.27, 2.38, 22.32], [-1.96, 3.78, 20.45], [-3.27, 2.38, 18.58], [-7.21, 0.99, 31.67], [-0.65, 5.17, 29.8], [-7.21, 0.99, 27.93], [-0.65, 5.17, 26.06], [-7.21, 0.99, 24.19], [-0.65, 5.17, 22.32], [-7.21, 0.99, 20.45], [-0.65, 5.17, 18.58], [-4.59, 0.99, 31.67], [-5.9, 5.17, 29.8], [-4.59, 0.99, 27.93], [-5.9, 5.17, 26.06], [-4.59, 0.99, 24.19], [-5.9, 5.17, 22.32], [-4.59, 0.99, 20.45], [-5.9, 5.17, 18.58], [-1.96, 0.99, 31.67], [-3.27, 5.17, 29.8], [-1.96, 0.99, 27.93], [-3.27, 5.17, 26.06], [-1.96, 0.99, 24.19], [-3.27, 5.17, 22.32], [-1.96, 0.99, 20.45], [-3.27, 5.17, 18.58]], "relaxed_positions_A": [[-3.94, 4.18, 6.73], [-3.94, 1.39, 6.73], [-1.97, 2.79, 6.73], [-1.97, 0.0, 6.73], [-1.97, 1.39, 8.7], [-1.97, 4.18, 8.7], [-3.94, 0.0, 8.7], [-3.94, 2.79, 8.7], [-3.94, 4.18, 10.67], [-3.94, 1.39, 10.67], [-1.97, 2.79, 10.67], [-1.97, 0.0, 10.67], [-1.97, 1.4, 12.67], [-1.97, 4.17, 12.67], [-3.94, -0.0, 12.63], [-3.94, 2.78, 12.64], [-3.94, 4.19, 14.6], [-3.94, 1.38, 14.61], [-1.98, 2.78, 14.71], [-1.98, -0.0, 14.68], [-1.97, 1.41, 16.88], [-1.96, 4.15, 16.88], [-3.98, -0.01, 16.58], [-3.99, 2.78, 16.48], [0.0, 4.18, 6.73], [0.0, 1.39, 6.73], [-5.91, 2.79, 6.73], [-5.91, 0.0, 6.73], [-5.91, 1.39, 8.7], [-5.91, 4.18, 8.7], [0.0, 0.0, 8.7], [0.0, 2.79, 8.7], [0.0, 4.18, 10.67], [0.0, 1.39, 10.67], [-5.91, 2.79, 10.67], [-5.91, 0.0, 10.67], [-5.91, 1.39, 12.63], [-5.91, 4.18, 12.64], [-0.01, -0.0, 12.62], [-0.01, 2.79, 12.63], [-0.01, 4.19, 14.58], [-0.01, 1.38, 14.58], [-5.91, 2.78, 14.59], [-5.91, -0.0, 14.59], [-5.93, 1.41, 16.61], [-5.93, 4.15, 16.61], [0.03, 0.0, 16.54], [0.03, 2.79, 16.42], [-7.13, 4.16, 31.74], [-0.56, 2.77, 29.87], [-7.13, 4.16, 28.0], [-0.56, 2.77, 26.13], [-7.13, 4.16, 24.26], [-0.47, 2.77, 22.43], [-7.13, 4.14, 20.47], [-0.64, 2.75, 18.69], [-4.5, 4.16, 31.74], [-5.82, 2.77, 29.87], [-4.5, 4.16, 28.0], [-5.82, 2.77, 26.13], [-4.5, 4.16, 24.26], [-5.82, 2.77, 22.38], [-4.5, 4.16, 20.47], [-5.78, 2.77, 18.57], [-1.88, 4.16, 31.74], [-3.19, 2.77, 29.87], [-1.88, 4.16, 28.0], [-3.19, 2.77, 26.13], [-1.88, 4.16, 24.26], [-3.28, 2.77, 22.43], [-1.88, 4.15, 20.73], [-3.08, 2.78, 18.7], [-7.13, 1.37, 31.74], [-0.56, 5.55, 29.87], [-7.13, 1.37, 28.0], [-0.56, 5.55, 26.13], [-7.13, 1.37, 24.26], [-0.48, 5.55, 22.41], [-7.13, 1.38, 20.47], [-0.7, 5.53, 18.83], [-4.5, 1.37, 31.74], [-5.82, 5.55, 29.87], [-4.5, 1.37, 28.0], [-5.82, 5.55, 26.13], [-4.5, 1.37, 24.26], [-5.82, 5.56, 22.36], [-4.51, 1.39, 20.46], [-5.83, 5.56, 18.59], [-1.88, 1.37, 31.74], [-3.19, 5.55, 29.87], [-1.88, 1.37, 28.0], [-3.19, 5.55, 26.13], [-1.88, 1.37, 24.26], [-3.27, 5.56, 22.41], [-1.88, 1.39, 20.73], [-3.07, 5.56, 18.82]], "largest_force_eV_per_A": 0.059}, "run_times": ["structure search with the learned potential PET-MAD and D3 (96 atoms): 115 s on 16 vCPUs (Intel Xeon).", "r²SCAN+rVV10 relaxation of a slab in our DFT code, 4 runs (48 to 96 atoms): 85 to 2,240 s each on 16 vCPUs (AMD EPYC).", "r²SCAN+rVV10 single point of a slab in our DFT code, 3 runs (48 to 96 atoms): 61 to 714 s each on 16 vCPUs (AMD EPYC)."]}